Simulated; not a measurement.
{"formula": "HfGeS", "space_group": "P4/nmm", "property": "phonon spectrum", "method": {"name": "harmonic phonons by finite displacements in r²SCAN", "program": "The DFT code for the forces and phonopy 4.13 for the interpolation, with our own scripts for the force constants and sums", "known_error": "In our tests on crystals that r²SCAN makes metals without moments, the entropy at 298 K was typically 2% from the measured one and at worst 13% too low (13 crystals), the highest optical frequency at Γ, without any longitudinal shift, typically 4% and at worst 14% (14), and the zone's boundary wasn't tested."}, "notes": ["The force constants are from frozen waves at 12 distinct wavevectors, on a superlattice that is at least 14 Å across.", "The electrons are smeared by 0.15 eV, which weakens any anomaly that comes from the Fermi surface.", "The sums over the modes are given whether or not the crystal survives to each temperature, and leave out anharmonicity, thermal expansion and the electrons' part.", "The k-points can move a metal's low modes far: in our tests a denser mesh raised one by half in one metal, and made a large imaginary one real in another.", "An instability that the Fermi surface causes between the calculated wavevectors could be missed, as could a weak one to a uniform strain.", "The Debye temperature is that of a Debye spectrum with the same mean frequency, and can lie far from the usual one, which rests on the sound waves.", "The dispersion's lines are in the reciprocal axes of the conventional cell, and run from Γ up to the wave that doubles the primitive cell. A point with * is interpolated, which is least sure for the lowest branches, and can make a real mode imaginary.", "The values leave out spin–orbit coupling."], "caution": "Some of these results are doubtful; see the notes after them.", "structure": {"origin_choice": 2, "cell": {"a": 3.617, "c": 7.965}, "sites": [["Hf", "2c", 0.25, 0.25, 0.2731], ["Ge", "2a", 0.75, 0.25, 0], ["S", "2c", 0.25, 0.25, 0.6201]], "relaxed_in": "r²SCAN", "starting_structure": "a measured one from the Crystallography Open Database"}, "values": {"has_imaginary_modes": false, "highest_frequency_cm-1": 321, "optical_frequencies_at_gamma_cm-1": [91, 91, 127, 127, 151, 184, 215, 215, 222, 225, 225, 272, 292, 292, 307], "frequencies_at_zone_boundary_cm-1": {"Z": [51, 51, 72, 72, 86, 117, 133, 133, 184, 200, 200, 229, 236, 236, 282, 292, 292, 299], "R": [104, 104, 108, 108, 149, 149, 191, 191, 205, 205, 234, 234, 252, 252, 256, 256, 319, 319], "X": [107, 107, 117, 117, 132, 132, 197, 197, 206, 206, 231, 231, 256, 256, 256, 256, 318, 318], "M": [109, 109, 121, 121, 124, 124, 133, 133, 188, 188, 247, 247, 268, 268, 287, 287, 320, 320], "A": [110, 110, 121, 121, 122, 122, 132, 132, 192, 192, 249, 249, 268, 268, 286, 286, 320, 320]}, "dispersion_cm-1": {"(ζ, 0, 0)": {"ζ = 0": [0, 0, 0, 91, 91, 127, 127, 151, 184, 215, 215, 222, 225, 225, 272, 292, 292, 307], "ζ = 1/8*": [34, 40, 59, 96, 103, 133, 136, 156, 183, 217, 220, 229, 232, 235, 265, 289, 300, 305], "ζ = 1/4": [67, 72, 104, 106, 122, 135, 156, 173, 189, 209, 231, 238, 246, 252, 260, 280, 304, 312], "ζ = 3/8*": [93, 95, 111, 124, 132, 132, 180, 187, 203, 208, 230, 242, 243, 258, 259, 269, 311, 318], "ζ = 1/2": [107, 107, 117, 117, 132, 132, 197, 197, 206, 206, 231, 231, 256, 256, 256, 256, 318, 318]}, "(ζ, ζ, 0)": {"ζ = 0": [0, 0, 0, 91, 91, 127, 127, 151, 184, 215, 215, 222, 225, 225, 272, 292, 292, 307], "ζ = 1/8*": [49, 50, 80, 104, 108, 130, 139, 170, 183, 215, 222, 236, 236, 241, 261, 296, 298, 304], "ζ = 1/4": [83, 90, 114, 121, 123, 128, 138, 184, 209, 214, 224, 232, 240, 257, 263, 296, 304, 308], "ζ = 3/8*": [101, 114, 118, 121, 126, 126, 134, 155, 186, 198, 243, 246, 259, 264, 276, 288, 315, 318], "ζ = 1/2": [109, 109, 121, 121, 124, 124, 133, 133, 188, 188, 247, 247, 268, 268, 287, 287, 320, 320]}, "(0, 0, ζ)": {"ζ = 0": [0, 0, 0, 91, 91, 127, 127, 151, 184, 215, 215, 222, 225, 225, 272, 292, 292, 307], "ζ = 1/8*": [16, 16, 27, 89, 89, 128, 128, 148, 184, 212, 212, 223, 228, 228, 273, 292, 292, 306], "ζ = 1/4*": [31, 31, 53, 84, 84, 130, 130, 138, 184, 206, 206, 225, 232, 232, 276, 292, 292, 304], "ζ = 3/8*": [44, 44, 75, 76, 76, 125, 132, 132, 184, 202, 202, 228, 235, 235, 280, 292, 292, 301], "ζ = 1/2": [51, 51, 72, 72, 86, 117, 133, 133, 184, 200, 200, 229, 236, 236, 282, 292, 292, 299]}}, "density_of_states": {"bin_width_cm-1": 20, "percent_of_modes": [0, 0, 1, 2, 5, 13, 13, 4, 2, 9, 6, 7, 14, 7, 4, 11, 0]}, "mean_frequency_cm-1": 196, "mean_frequency_by_element_cm-1": {"Hf": 124, "Ge": 194, "S": 269}, "debye_temperature_of_the_mean_frequency_K": 376, "widest_gap_cm-1": 0, "zero_point_energy_meV_per_atom": 36.4, "vibrational_free_energy_meV_per_atom": {"50 K": 36, "100 K": 33, "200 K": 18, "298 K": -8, "600 K": -129, "1000 K": -349}, "vibrational_entropy_J_per_K_mol_atoms": {"50 K": 2.1, "100 K": 8.5, "200 K": 20.7, "298 K": 29.5, "600 K": 46.2, "1000 K": 58.8}, "isochoric_heat_capacity_J_per_K_mol_atoms": {"50 K": 5.2, "100 K": 13.7, "200 K": 20.9, "298 K": 23.0, "600 K": 24.4, "1000 K": 24.8}, "isochoric_specific_heat_at_298_K_J_per_g_K": 0.243, "mean_on_site_force_constant_N_per_m": {"Hf": 178, "Ge": 172, "S": 141}, "rms_displacement_along_one_axis_at_298_K_Å": {"Hf": 0.061, "Ge": 0.064, "S": 0.067}, "rms_displacement_along_one_axis_at_0_K_Å": {"Hf": 0.029, "Ge": 0.036, "S": 0.045}, "rms_displacement_by_axis_at_298_K_Å": {"Hf": {"c": 0.058, "perpendicular to c": 0.062}, "Ge": {"c": 0.066, "perpendicular to c": 0.063}, "S": {"c": 0.066, "perpendicular to c": 0.068}}}, "ground_state": {"method": "r²SCAN", "program": "dft", "energy_above_hull_meV_per_atom": 0, "magnetic_order": "none"}, "notes_on_the_results": {"notes": ["The zone's boundary is listed only where a wave doubles the cell. The softest mode there has 60% of its kinetic energy on Hf and 37% on Ge, and moves the atoms mostly perpendicular to c. Ge moves furthest.", "The spectrum has no gap wider than 6 cm⁻¹.", "It's calculated as a metal, without LO–TO splitting, so if the real crystal has a gap, the top of each band of modes may be too low."]}, "run_times": {"this_property": ["r²SCAN single point (6 atoms, 1,024 k-points): 11 s on 4 vCPUs (AMD EPYC).", "r²SCAN single point, 37 runs: from 18 s (6 atoms, 1,024 k-points) to 2.2 min (24 atoms, 256 k-points) on 16 vCPUs (AMD EPYC), summing to 44 min.", "phonopy, phonon spectrum and thermal properties from given force constants (6 atoms): 2 s on 4 vCPUs (AMD EPYC).", "phonopy, phonon density of states from given force constants (6 atoms): 2 s on 4 vCPUs (AMD EPYC).", "phonopy, phonon dispersion from given force constants (6 atoms): 1 s on 4 vCPUs (AMD EPYC).", "Together these used 12 vCPU-hours."]}}